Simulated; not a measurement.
{"formula": "Tl2SnS3", "space_group": "C2/m", "property": "an insulator's quasiparticle gap, with spin–orbit coupling", "method": {"name": "G₀W₀ with spin–orbit coupling, starting from the crystal as relaxed in r²SCAN+rVV10", "program": "dft", "run_in": "G₀W₀ with spin–orbit coupling", "as_run": ["G₀W₀ from r²SCAN, by the DFT code, on the structure that r²SCAN+rVV10 relaxed in the DFT code, with the screening's full dependence on frequency and without phonons. Each band edge is then moved as spin–orbit coupling moves it in r²SCAN."], "by_quantity": ["band gap, least direct gap: G₀W₀ from r²SCAN, plus r²SCAN's shift by spin–orbit coupling"], "in_general": "One step of many-body perturbation theory corrects the band edges, usually r²SCAN's. With elements beyond Ni, each then moves as spin–orbit coupling moves it in r²SCAN. Excitons and phonons are left out. On 23 heavy-atom crystals it missed measured gaps by 0.2 eV on average and 0.9 at worst, mostly too wide. Beyond those, CsF's was 0.8 too narrow. Copper's filled d levels make gaps about 1 eV too narrow, probably partly because our basis is incomplete. The DFT code calculates the quasiparticle levels, and r²SCAN's with and without the coupling. Our own scripts extrapolate the first in plane waves and k-points, interpolate them onto the crystal's denser bands, and add the coupling's effect.", "caveats": ["No parameter was fitted to measurement, but r²SCAN is G₀W₀'s usual start here because it came nearest to measured gaps in tests, which may have included this crystal."]}, "notes": ["G₀W₀ from r²SCAN, by the DFT code, on the structure that r²SCAN+rVV10 relaxed in the DFT code, with the screening's full dependence on frequency and without phonons. Each band edge is then moved as spin–orbit coupling moves it in r²SCAN."], "caution": "Some of these results are doubtful; see the notes after them.", "values": {"band_gap_by_G₀W₀_plus_r²SCAN's_shift_by_spin–orbit_coupling_in_eV": 1.63, "least_direct_gap_by_G₀W₀_plus_r²SCAN's_shift_by_spin–orbit_coupling_in_eV": 1.85, "excess_of_the_least_direct_gap_over_the_band_gap_by_G₀W₀_plus_r²SCAN's_shift_by_spin–orbit_coupling_in_eV": 0.22}, "structure": {"cell": {"a": 22.97, "b": 3.851, "c": 7.376, "beta": 93.69}, "sites": [["Tl", "4i", 0.0076, 0, 0.2535], ["Tl", "4i", 0.1614, 0, 0.7854], ["Sn", "4i", 0.3496, 0, 0.7224], ["S", "4i", 0.2172, 0, 0.2815], ["S", "4i", 0.4099, 0, 0.4742], ["S", "4i", 0.4139, 0, 0.9874]], "relaxed_in": "r²SCAN+rVV10", "starting_structure": "a measured one from the Crystallography Open Database"}, "notes_on_the_results": {"notes": ["Band gap in G₀W₀, with spin–orbit coupling: 1.63 eV, indirect, from Γ to the zone-boundary point k = (0.5, 0.5, 0). The least direct gap is 1.85 eV, at Γ. Here k is in the reciprocal axes of the conventional cell. Without the coupling the band gap is 1.86 eV. The steps and the error that follow are of that gap.", "In r²SCAN without rVV10, G₀W₀'s two edge states lie 1.11 eV apart. With bare exact exchange in place of r²SCAN's exchange and correlation they would lie 6.0 eV apart, so screening takes back 4.2 eV. The quasiparticles' weights Z are 0.76 at the top and 0.80 at the bottom.", "Convergence: 25 k-points, with the screening and the empty bands cut off at 100 eV, give an unconverged 1.62 eV. Extrapolating the mesh, from 10 and 25 points, changes that by +0.05 eV. Extrapolating the basis, by runs with harder PAW files and cutoffs of up to 260 eV on a coarser mesh, and by a remainder that is fitted to higher cutoffs in small cells, changes it by +0.19 eV. An edge lies between the mesh's points, where the correction is interpolated. The numerical error is about ±0.08 eV, mostly from the basis."], "on_the_method": {"caveats": ["An edge lies between the mesh's points, where the correction is interpolated. The numerical error is about ±0.08 eV, mostly from the basis."], "uncertainty_of_the_calculation": {"band gap": "0.08 eV"}}}, "run_times": {"this_calculation": ["G₀W₀@r²SCAN quasiparticle energies with their ground state, 3 runs (12 atoms): from 11 s (4 k-points, 797 bands, 100 eV screening cutoff) to 25 s (10 k-points, 797 bands, 100 eV screening cutoff) on 4 vCPUs (AMD EPYC), summing to 57 s.", "G₀W₀@r²SCAN quasiparticle energies with their ground state, 2 runs (12 atoms): 21 s (25 k-points, 797 bands, 100 eV screening cutoff) and 22 s (4 k-points, 1,649 bands, 165 eV screening cutoff) on 16 vCPUs.", "G₀W₀@r²SCAN quasiparticle energies with their ground state (12 atoms, 4 k-points, 3,182 bands, 260 eV screening cutoff): 2.2 min on 60 vCPUs (AMD EPYC).", "r²SCAN+rVV10 single point with band energies, 2 runs (12 atoms, 36 k-points): 7 s (bands at 10 k-points) and 9 s (bands at 1 k-point) on 4 vCPUs.", "r²SCAN single point, 2 runs (12 atoms): 5 s (36 k-points) and 11 s (120 k-points) on 4 vCPUs (AMD EPYC).", "r²SCAN single point with band energies (12 atoms, 36 k-points, bands at 75 k-points): 10 s on 16 vCPUs (AMD EPYC).", "r²SCAN single point with band energies, 3 runs (12 atoms, 36 k-points): from 7 s (bands at 15 k-points) to 9 s (bands at 20 k-points) on 4 vCPUs, summing to 24 s.", "r²SCAN+SOC single point with band energies (12 atoms, 36 k-points, with a search for the band edges over many further k-points): 14 s on 16 vCPUs (Intel Xeon).", "Together these used 2.7 vCPU-hours."]}}